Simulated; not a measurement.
{"formula": "CuAuAl2Te4", "space_group": "I-4", "property": "electronic permittivity and Born charges", "method": {"name": "HSE06 perturbation theory, with the ions held, on the structure from r²SCAN+rVV10", "program": "dft", "known_error": "In our tests of HSE06 on 19 crystals without moments, the electronic permittivity was typically 2% from the measured one, and at worst 35% too low."}, "notes": ["The indices and the reflectance, at normal incidence, hold well below the gap and above the vibrations, and the polarisability is by Clausius and Mossotti's relation. A single permittivity is a mean over directions, and the single index and the reflectance follow from the mean electronic permittivity. The principal indices are listed lowest first, and the birefringence is their spread.", "Tensors have x along a and y in the plane of a and b, and a Born tensor is that of the atom at its site's listed position, with a row for each direction of the field. An element's sites are numbered in the structure's order.", "The structure's stability wasn't tested in HSE06.", "The values leave out spin–orbit coupling.", "The remaining notes are on the crystal's structure and ground state.", "r²SCAN+rVV10 puts Cu's and Ag's filled d levels too high, so such a compound's gap is typically 0.6 to 1.1 eV too narrow, and can close.", "With spin–orbit coupling a gap in r²SCAN+rVV10 is usually too narrow, so it needn't be nearer the real one than the gap without."], "caution": "Some of these results are doubtful; see the notes after them.", "values": {"electronic_permittivity": 8.52, "refractive_index": 2.92, "principal_refractive_indices": [2.905, 2.926, 2.926], "birefringence": 0.021, "reflectance_below_the_gap": 0.24, "electronic_polarisability_Å3_per_formula_unit": 38.6, "electronic_permittivity_tensor": [[8.56, 0, 0], [0, 8.56, 0], [0, 0, 8.44]], "born_charges_e": [{"site": "Cu", "mean": 0.87, "tensor": [[0.9, 0.07, 0], [-0.07, 0.9, 0], [0, 0, 0.8]]}, {"site": "Au", "mean": 1.22, "tensor": [[1.25, -0.09, 0], [0.09, 1.25, 0], [0, 0, 1.16]]}, {"site": "Al1", "mean": 2.46, "tensor": [[2.41, -0.07, 0], [0.07, 2.41, 0], [0, 0, 2.57]]}, {"site": "Al2", "mean": 2.44, "tensor": [[2.4, -0.2, 0], [0.2, 2.4, 0], [0, 0, 2.54]]}, {"site": "Te", "mean": -1.75, "tensor": [[-1.86, 0.15, -0.55], [0.01, -1.62, -0.01], [-0.51, -0.09, -1.77]]}]}, "structure": {"cell": {"a": 6.12, "c": 12.072}, "sites": [["Cu", "2a", 0, 0, 0], ["Au", "2c", 0, 0.5, 0.25], ["Al", "2b", 0, 0, 0.5], ["Al", "2d", 0, 0.5, 0.75], ["Te", "8g", 0.2388, 0.2521, 0.88]], "relaxed_in": "r²SCAN+rVV10", "starting_structure": "a calculated one from the Open Quantum Materials Database"}, "ground_state": {"method": "r²SCAN+rVV10", "program": "dft", "energy_above_hull_meV_per_atom": 24, "magnetic_order": "none"}, "notes_on_the_results": {"notes": ["Those differ slightly, which adds to the error of any difference between the runs, and can by itself fail a check.", "The field's k-mesh was a little too coarse. So HSE06's response is corrected by two thirds of the change that r²SCAN shows from that mesh to a converged one, since HSE06's electronic permittivity changed by about that share in our tests. Uncorrected, the mean electronic permittivity is 8.36.", "Where the gap without exact exchange is narrow or closed, as it is here, HSE06's electronic permittivity can be far off."]}, "run_times": {"this_property": ["HSE06 single point (8 atoms, 32 k-points): 28 s on 16 vCPUs (Intel Xeon).", "HSE06 DFPT permittivity and Born charges with their ground state (8 atoms, 32 k-points): 9.7 min on 16 vCPUs (AMD EPYC).", "HSE06 DFPT permittivity and Born charges with their ground state (8 atoms, 128 k-points): 26 min on 32 vCPUs (Intel Xeon).", "r²SCAN DFPT permittivity and Born charges with their ground state (8 atoms, 32 k-points): 2.9 min on 4 vCPUs (Intel Xeon).", "r²SCAN DFPT permittivity and Born charges with their ground state (8 atoms, 128 k-points): 3.1 min on 16 vCPUs (Intel Xeon).", "r²SCAN DFPT permittivity and Born charges with their ground state (8 atoms, 5×5×5 k-mesh, 7×7×7 k-mesh for the density and further k-points of its own for the field's response): 60 s on 16 vCPUs (AMD EPYC).", "Together these used 18 vCPU-hours."]}}